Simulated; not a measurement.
{"material": "Fm-3m ZrN(100) on Fm-3m YPo(100)", "family": "joints between two conductors", "design": {"substrate": "YPo", "film": "ZrN", "fit": 1}, "method": "One abrupt interface between two stoichiometric slabs in vacuum, at 0 K, with the film strained to the substrate. Indices are on the axes of each space group's standard setting. Each crystal was relaxed beforehand in r²SCAN+rVV10 in VASP. The learned potential PET-MAD ranked its faces and endings, and with D3 chose the arrangement, and but for magnetic metals and some other magnets set the film's thinning and inner displacements and each slab's far face, which DFT holds as they are. r²SCAN+rVV10 in our DFT code (PAW, 480 eV, dipole correction) relaxed up to 6 Å on each side of the interface, and the same atoms of each slab alone, for up to three pairs of endings. The values are those of the pair with the highest work of separation less the cost of its two cuts, which is the potential's less what the bare slabs gain in DFT.", "check_against_measurements": {"summary": "The works were compared with published values for 30 pairs. The 6 pairs of solid elements, whose values rest on estimated surface energies, were 0.27 J/m² off (root mean square), but the 24 of a metal on a carbide, nitride or boride, mostly measured as liquid drops and then raised by 28% (the median by which the solid metals' calculated surface energies exceed their liquids' measured surface tensions), were 1.3 J/m² too high on average, and their differences hardly beat predicting none (1.15 against 1.26 J/m²). The work functions of 41 faces, nearly all of elements, were 0.31 eV off, and 0.11 eV too low on average. Works between other compounds, and the distance, are unchecked. About a fifth of the library was added after this comparison: most of its magnets, ordered alloys and semimetals, every crystal of over 24 atoms, and those with Pr, Nd or a noble gas.", "properties": {"work of separation": {"bar": "missed, with an error in a change of 1.18 J/m², against a bar of 0.45 and 1.44 for predicting no change", "least_change_taken_as_resolved": "1.45 J/m²"}, "contact potential": {"bar": "missed, with an error in a change of 0.41 eV, against a bar of 0.30 and 0.82 for predicting no change", "least_change_taken_as_resolved": "0.45 eV"}}}, "warnings": ["Nothing tests how far the two crystals would react in time, or whether this interface could be grown. Other faces, endings or oxygen contents can give very different values."], "caution": "Some of these results are doubtful; see the notes after them.", "substrate": {"formula": "YPo", "space_group": "Fm-3m", "lattice_lengths_A": [6.305, 6.305, 6.305], "face": "(100)", "cells_in_the_ending": 1, "outer_planes_before_relaxing": "YPo, YPo at 3.2 Å", "on_the_relaxed_bare_face": "each element's outermost atom lies at a depth of 0.0 Å for Po and 0.9 Å for Y", "bare_work_function_eV": 3.34}, "film": {"formula": "ZrN", "space_group": "Fm-3m", "lattice_lengths_A": [4.58, 4.58, 4.58], "face": "(100)", "cells_in_the_ending": 1, "outer_planes_before_relaxing": "ZrN, ZrN at 2.3 Å", "on_the_relaxed_bare_face": "each element's outermost atom lies at a depth of 0.0 Å for N and 0.2 Å for Zr", "note": "The lattice lengths are the unstrained crystal's, and the bare levels the strained film's.", "bare_work_function_eV": 2.07}, "fit": "2 cells of ZrN(100) on 1 of YPo(100), with [010] along [011], in 19.9 Å² and 32 atoms; the film is strained by −2.7% and −2.7% in the plane and +1.0% along its normal", "values": {"work_of_separation_J_per_m2": 1.07, "shortest_distance_across_A": 2.56, "contact_potential_eV": -1.27}, "standard_errors": {}, "definitions": {"work_of_separation_J_per_m2": "The energy to part the interface into two relaxed slabs, with the film still strained.", "shortest_distance_across_A": "The shortest distance between an atom of the substrate and one of the film.", "contact_potential_eV": "The film's work function less the substrate's, on the bare faces that join."}, "search": ["the learned potential PET-MAD, with D3's dispersion, relaxed 32 placings, and has a work of separation of 0.73 J/m² for this one", "YPo ends, before relaxing and in one cell of its face, in YPo, YPo at 3.2 Å", "ZrN ends, before relaxing and in one cell of its face, in ZrN, ZrN at 2.3 Å"], "other_endings": [], "bonding": "shortest distance across 2.56 Å (N–Y, the film's atom first); contacts within 1.17 times their covalent radii and 0.7 Å of both atoms' shortest: N–Y 5.0 per nm² at 2.56 Å, Zr–Po 20.1 per nm² at 3.66–3.67 Å", "structure": {"cell_A": [[4.458, 0.0, 0.0], [0.0, 4.458, 0.0], [0.0, 0.0, 38.4]], "symbols": "Y Po Y Po Y Po Y Po Zr N Zr N Zr N Zr N Zr N Zr N Zr N Zr N Zr N Zr N Zr N Zr N", "substrate_atoms": 8, "positions_from_the_learned_potential_A": [[2.31, 2.25, 7.71], [0.07, 0.02, 6.82], [0.08, 0.02, 9.96], [2.3, 2.25, 10.79], [2.28, 2.27, 13.99], [0.05, 0.04, 13.73], [0.06, 0.04, 17.12], [2.29, 2.27, 17.04], [2.31, 2.26, 31.35], [0.08, 2.26, 31.58], [2.31, 0.03, 29.14], [2.31, 2.26, 29.18], [2.31, 2.26, 26.85], [0.08, 2.26, 26.85], [2.31, 0.03, 24.54], [2.31, 2.26, 24.54], [2.31, 2.26, 22.27], [2.31, 0.03, 22.19], [2.31, 0.03, 19.94], [2.31, 2.26, 20.09], [0.08, 0.03, 31.35], [2.31, 0.03, 31.58], [0.08, 2.26, 29.14], [0.08, 0.03, 29.18], [0.08, 0.03, 26.85], [2.31, 0.03, 26.85], [0.08, 2.26, 24.54], [0.08, 0.03, 24.54], [0.08, 0.03, 22.18], [0.08, 2.26, 22.19], [0.08, 2.26, 19.94], [0.08, 0.03, 19.62]], "relaxed_positions_A": [[2.31, 2.25, 7.71], [0.07, 0.02, 6.82], [0.08, 0.02, 9.96], [2.3, 2.25, 10.79], [2.3, 2.26, 13.95], [0.07, 0.03, 13.72], [0.07, 0.02, 17.18], [2.3, 2.25, 16.97], [2.29, 2.25, 31.36], [0.07, 2.25, 31.59], [2.29, 0.02, 29.15], [2.3, 2.25, 29.18], [2.3, 2.25, 26.86], [0.07, 2.25, 26.86], [2.3, 0.02, 24.54], [2.3, 2.25, 24.54], [2.3, 2.25, 22.29], [2.3, 0.02, 22.15], [2.3, 0.02, 19.88], [2.3, 2.25, 20.06], [0.07, 0.02, 31.36], [2.3, 0.02, 31.59], [0.06, 2.25, 29.15], [0.07, 0.02, 29.18], [0.07, 0.02, 26.86], [2.3, 0.02, 26.86], [0.07, 2.25, 24.54], [0.07, 0.02, 24.54], [0.07, 0.02, 22.12], [0.07, 2.25, 22.15], [0.07, 2.25, 19.88], [0.07, 0.02, 19.74]], "largest_force_eV_per_A": 0.015}, "notes_on_the_results": {"warnings": ["In the joined cell, through much of the slab of YPo, some distances between neighbours have changed by about 0.6 Å beyond any strain, so it may no longer have the structure that is named."]}, "run_times": ["structure search with the learned potential PET-MAD and D3 (32 atoms): 92 s on 16 vCPUs (AMD EPYC).", "r²SCAN+rVV10 relaxation of a slab in our DFT code, 2 runs (8 to 32 atoms): 39 to 200 s each on 16 vCPUs (AMD EPYC).", "r²SCAN+rVV10 single point of a slab in our DFT code, 2 runs (8 to 32 atoms): 18 to 274 s each on 16 vCPUs (AMD EPYC, Intel Xeon).", "r²SCAN+rVV10 relaxation of a slab in our DFT code (24 atoms): 44 s on 16 vCPUs (AMD EPYC).", "r²SCAN+rVV10 single point of a slab in our DFT code (24 atoms): 32 s on 16 vCPUs (AMD EPYC)."]}